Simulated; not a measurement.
{"formula": "MoMnCo2", "space_group": "Fm-3m", "property": "magnetic ground state among collinear orders", "method": {"name": "r²SCAN", "program": "dft", "known_error": "On metals of V to Ni other than oxides and halides in our tests, it told rightly whether a magnet has a net moment or is an antiferromagnet in 82 of 96, made strong magnets' net moments 14% too large on average, and gave moments to 13 of 22 that have no magnetic order. Its competing phases and elements may have used any of our builds. Put on one zero, their energies agreed within 0.13 meV per atom in nine of ten, but about one magnetic run in fifty ended in another state."}, "notes": ["The moments are spins alone, and a site's is that within a sphere whose radius is about 0.4 of its atom's shortest bond.", "The polarisation is averaged over about 0.1 eV.", "Moments that are too large can reverse the polarisation's sign, as they do in iron.", "r²SCAN puts the magnetic metals Cr, Fe and Co too low in energy beside many of their compounds, so one that has been made can seem unstable, most of all where that element is among its competing phases.", "In our tests r²SCAN made most magnetic metals' net moments too large, a few by over half. A weak moment can be several times too large, and even a large one may not be real."], "caution": "Some of these results are doubtful; see the notes after them.", "values": {"magnetic_order": "ferromagnetic", "kind_of_order_is_decided_in_this_method": true, "net_moment_μB_per_formula_unit": 6.74, "magnetisation_T": 1.55, "site_moments_μB": {"Mo": 0.11, "Mn": 3.51, "Co": 1.62}, "spin_polarisation_at_fermi_level_percent": 28, "list_of_orders": [{"order": "parallel spins", "energy_meV_per_magnetic_atom": 0}, {"order": "spins opposed in 1/4 of the Co–Mn pairs at 2.54 Å and 1/3 of the Co–Co pairs at 2.94 Å", "energy_meV_per_magnetic_atom": 107}, {"order": "spins opposed in 1/4 of the Co–Mn pairs at 2.54 Å and half of the Co–Co pairs at 2.94 Å", "energy_meV_per_magnetic_atom": 112}, {"order": "Co opposed to Mn (spins opposed in all of the Co–Mn pairs at 2.54 Å and none of the Co–Co pairs at 2.94 Å)", "energy_meV_per_magnetic_atom": 424}]}, "structure": {"cell": {"a": 5.874}, "sites": [["Mo", "4a", 0, 0, 0], ["Mn", "4b", 0.5, 0.5, 0.5], ["Co", "8c", 0.25, 0.25, 0.25]], "relaxed_in": "r²SCAN", "starting_structure": "a calculated one from the Alexandria database"}, "ground_state": {"method": "r²SCAN", "program": "dft", "energy_above_hull_meV_per_atom": 47}, "notes_on_the_results": {"notes": ["By their coarse meshes of k-points, the list's energies can be several meV off.", "The crystal's relaxation moved far from the starting structure.", "The crystal's relaxation began in space group I4/mmm with 4 atoms in the primitive cell, and ended within 0.03 Å of the higher symmetry of space group Fm-3m.", "This is the lowest state found from 13 collinear starts. The list's distances and energies, per Mn or Co atom, are from rougher runs with fewer k-points, on the structure relaxed from parallel spins. With the two compared states relaxed and with the full k-points, the best other state of short period (spins opposed in 1/4 of the Co–Mn pairs at 2.54 Å and half of Co–Co at 2.94 Å) lies 110 meV per Mn or Co atom higher. An order that turns over less often, as with two layers up and two down, or unevenly, as with one spin in four, lies closer to parallel spins, at +97 meV per Mn or Co atom with the full k-points, but isn't counted as the best other state. The list leaves out further states, from +226 up."]}}